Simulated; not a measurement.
{"subject": "A step of wet etching: the Hf–O bond of HfF₃–OSi(OH)₃, attacked in water by H₂O₂, keeping its O–O bond, with 3 further water molecules", "context": "The cluster is a free molecule that stands for one site of a silicate of Hf, with no lattice to hold it. A metal starts with at most four neighbours here, fewer than it has in many solids, and so may react far more easily than its film. Its levels include its uptake of water, which is taken to be fast, so they aren't like for like with a nonmetal's. It can take up only the case's own few waters, which it shares with any second metal, so it may still have too few. The etchant is met in peroxide baths. Clusters and etchants are crossed systematically, so this needn't be a workable etch, and one step's rate isn't a film's etch rate.", "cluster_smiles": "O[Si](O)(O)[O:2][Hf:1]([F])([F])[F]", "etchant_smiles": "[OH:3]O", "numbered_atoms": "1 is the centre, 2 leaves it, and 3 or an atom like it attacks. Protons on N, O, S and halogens are free to move, so the names are of the starting forms.", "total_charge": 0, "method": {"search": "A learned potential (OrbMol-v2), with a correction for the solvent that we fitted to DFT, searched at random for the complexes, intermediates and saddles, with protons passing directly or by way of the other molecules. It kept only paths on which the named etchant breaks the named bond, though a water may bind the centre too, and which leave the cluster's other bonds whole. So an attack by another of the molecules, on another bond or on a capping group may be faster. It also left out structures with a further bridge to a metal, which can be much lower. Most of that search ran on a quicker network that we taught to copy the potential, which then refined the lowest. A second search tried more of the waters on each metal, and other ways of sharing them and their protons, at the minima and saddles of the likelier paths, and a third did so again at those that then seemed to decide the barrier. DFT converged those that seemed clearly lower, and ωB97M-V chose among them. B3LYP-D4 binds each of a metal's ligands about 10 kJ/mol more weakly than ωB97M-V. That, and its liking for H₃O⁺, were then allowed for in choosing those forms, the paths and the side wells. All structures are closed shells, so no path by way of radicals, or of the solid's own electrons and holes, was searched.", "structures_and_vibrations": "B3LYP-D4 in PySCF, in a C-PCM continuum of water with SMD's radii (but at least 2 Å for metals), then converged the lowest candidates, followed each saddle downhill to both its ends by relaxations in short steps, and gave the vibrations, by differences of its forces. Its basis is def2-SVP on H to F, and def2-TZVP on heavier atoms without the main groups' f functions, with diffuse functions on N, chalcogens and halogens. Every structure, vibration and energy here is from DFT or beyond. ", "energies": "Final energies are single points by PySCF, in the def2-TZVPD basis with density fitting, in SMD's continuum of water at 25 °C, with SMD18's radii for Br and I and at least 2 Å for each metal. Elements past Kr have def2's scalar-relativistic core potentials, and there is no other relativity, no spin–orbit coupling and no counterpoise correction. The second continuum is C-PCM, with 1.2 times the van der Waals radii (1.32 Å for H, and at least 2.4 Å for metals) and no surface tensions. The values in a vacuum are on the same structures. There most ions with two or more negative charges don't bind their last electrons, which only the basis holds in. CCSD(T) is a composite estimate of its basis limit in a vacuum, with ωB97M-V's solvation energy added: Hartree–Fock in quadruple zeta, MP2's correlation extrapolated from triple and quadruple zeta (both by PySCF), and Psi4's DLPNO-CCSD(T) less its local MP2 in triple zeta, with its normal cut-offs, but for a tight one on pairs and looser ones on triples. The bases are jun-cc-pV(n+d)Z for H, B to F and Al to Cl, cc-pwCVnZ for the d block, and aug-cc-pwCVnZ less its highest diffuse shell for the heavier p block, with core potentials from Cu on. The d block's outer cores and the heavier p block's d shells are correlated, and other cores are frozen. On 14 small reactions of ours, the local approximation was 0.014 eV (0.6% of their mean size) from canonical CCSD(T) on average, and at most 0.04 eV (3%), and bound every complex a little too weakly.", "charges_and_bond_orders": "Charges, Wiberg's bond orders (both in intrinsic atomic orbitals) and frontier levels are ωB97M-V's in SMD. Atoms are numbered by their lines in that point's own structure, and angles are in degrees.", "free_energies": "A free energy adds to each method's energy the zero-point and thermal terms of a rigid rotor and harmonic oscillator, with Grimme's free-rotor entropy for soft modes, at 1 mol/L. Each state is the lowest arrangement that was found for it, with no symmetry number or entropy of conformers, so values are for one bond. Changes of conformer and of hydrogen bonds, the moves of protons away from an intermediate's centre or within the reactants' and products' complexes, and a metal's uptake of water are all taken to be fast.", "barriers_and_rates": "The barrier is the largest rise in free energy along the path, from the separate reactants, their complex, or any intermediate that is reached before that rise's top. B3LYP-D4, with estimated thermal terms, judges which minima off the path are so reached. But where such a minimum seemed deep enough to raise the barrier, and its way in lay within about 30 kJ/mol of that top, ωB97M-V at 25 °C settles it for all methods. Every method's barrier is along the path that is lowest by ωB97M-V, which needn't be its own lowest. Rates are Eyring's, with no tunnelling or recrossing. The continuum is that of pure water at 25 °C at every temperature, which is a rough stand-in for a hot or concentrated bath, and its own entropy is counted in the energy. Bringing molecules together costs a gas's entropy here, so a barrier from the separate reactants probably grows too fast with temperature, by roughly 15 kJ/mol in 100 K, and these rates give no reliable activation energy."}, "known_errors": "These calculations missed their check against measurements, in every method. On 31 measured rates of molecules in water, ωB97M-V's barriers are 13 kJ/mol (17%) off on average, which is over a hundredfold in rate. It orders 49 of 53 clearly different pairs of molecules' rates rightly, but its differences are about as far off as the measured ones are large. Against 19 etch rates of Si, Ge and their compounds, each taken as one site's barrier, it's 27 kJ/mol (30%) off, and orders only 16 of 21 clear pairs rightly, so it doesn't predict selectivities. Its 22 activation energies are 30 kJ/mol (51%) too low on average. No molecule tested an oxidation, fluoride's attack on Si, or any bond of Si or Ge but Si–O, and nothing tested HfO₂, ZrO₂, a low-k film or any III–V compound but AlN. For metals, ωB97M-V's barriers are 15 kJ/mol (29%) too low on average for eight exchanges on dissolved Al and Ga. Against nine etch rates of metals' oxides they are 44 (54%) too low, and order only 8 of 14 clear pairs rightly. In our own tests, three new searches in place of the one, with an earlier and less thorough way of following them up, moved 102 barriers by 4 kJ/mol (6%) on average, 13 of them by over 10, and by at most 26. Converging and vibrating the structures again in a triple-zeta basis on every atom moved 21 smaller cases' barriers by 1.2 kJ/mol (1.4%) on average, and by at most 4. The forces leave out the grid's response. Adding it, on a finer grid, moved 34 structures' free energies by 0.3 kJ/mol on average (0.4% of a typical barrier), and by at most 3.", "separate_reactants": {"about": "The zero of every level is the cluster alone at 1 mol/L, and the etchant together with its waters at 1 mol/L, each in the continuum. Its metal has taken up no more water there, so the other levels include any that it then binds.", "cluster": {"centre": "Hf6", "centre's_charge": 2.11, "centre's_neighbours": [{"atoms": "Hf6–O5", "group": "O(Si), which leaves", "length_ang": 1.948, "bond_order": 0.89, "charge": -0.94, "hydrogen_bonds_accepted": 0}, {"atoms": "Hf6–F7", "group": "F", "length_ang": 1.946, "bond_order": 0.76, "charge": -0.55, "hydrogen_bonds_accepted": 0, "angle_from_the_leaving_atom": 109}, {"atoms": "Hf6–F8", "group": "F", "length_ang": 1.944, "bond_order": 0.76, "charge": -0.55, "hydrogen_bonds_accepted": 0, "angle_from_the_leaving_atom": 108}, {"atoms": "Hf6–F9", "group": "F", "length_ang": 1.947, "bond_order": 0.75, "charge": -0.55, "hydrogen_bonds_accepted": 0, "angle_from_the_leaving_atom": 109}], "highest_filled_eV": -11.519, "lowest_empty_eV": 0.431}, "etchant_with_its_waters": {"molecules": "H₂O₂ + 3 H₂O", "highest_filled_eV": -10.452}}, "mechanism": "binding first: the metal takes a new group, beside its waters or in place of one, and the bond breaks afterwards", "lowest_path_found": [{"point": "the reactants' complex", "molecules": "HfSiH₇O₆F₃ + H₂O₂ + H₂O", "free_energy_at_25_C_kJ_per_mol": {"ωB97M-V": -78.4, "PBE0-D3(BJ)": -67.6, "r²SCAN-D4": -79.6, "LC-ωPBE-D3(BJ)": -73.3, "ωB97M-V in C-PCM": -117.9}, "energy_without_thermal_terms_by_ωB97M-V_kJ_per_mol": -149.4, "centre": "Hf6", "centre's_charge": 1.86, "centre's_neighbours": [{"atoms": "Hf6–O5", "group": "O(Si), which leaves", "length_ang": 2.031, "bond_order": 0.7, "charge": -0.97, "hydrogen_bonds_accepted": 0}, {"atoms": "Hf6–F7", "group": "F", "length_ang": 1.982, "bond_order": 0.69, "charge": -0.57, "hydrogen_bonds_accepted": 0, "angle_from_the_leaving_atom": 97}, {"atoms": "Hf6–F8", "group": "F", "length_ang": 2.005, "bond_order": 0.64, "charge": -0.6, "hydrogen_bonds_accepted": 0, "angle_from_the_leaving_atom": 164}, {"atoms": "Hf6–F9", "group": "F", "length_ang": 1.981, "bond_order": 0.69, "charge": -0.57, "hydrogen_bonds_accepted": 0, "angle_from_the_leaving_atom": 97}, {"atoms": "Hf6–O12", "group": "OH₂", "length_ang": 2.255, "bond_order": 0.36, "charge": -0.72, "hydrogen_bonds_accepted": 0, "angle_from_the_leaving_atom": 86}, {"atoms": "Hf6–O14", "group": "OH₂", "length_ang": 2.245, "bond_order": 0.37, "charge": -0.71, "hydrogen_bonds_accepted": 0, "angle_from_the_leaving_atom": 85}]}, {"point": "saddle 1", "what": "Between the two ends of its descents, Hf6–O11 forms.", "unstable_mode_per_cm": "96i", "that_mode_mostly_changes": ["Hf6–O11"], "free_energy_at_25_C_kJ_per_mol": {"PBE0-D3(BJ)": -33.3, "r²SCAN-D4": -52.4, "LC-ωPBE-D3(BJ)": -40.6, "ωB97M-V in C-PCM": -94.2}, "energy_without_thermal_terms_by_ωB97M-V_kJ_per_mol": -119.9, "centre": "Hf6", "centre's_charge": 1.85, "centre's_neighbours": [{"atoms": "Hf6–O5", "group": "O(Si), which leaves", "length_ang": 2.028, "bond_order": 0.7, "charge": -0.97, "hydrogen_bonds_accepted": 0}, {"atoms": "Hf6–F7", "group": "F", "length_ang": 1.995, "bond_order": 0.67, "charge": -0.58, "hydrogen_bonds_accepted": 0, "angle_from_the_leaving_atom": 101}, {"atoms": "Hf6–F8", "group": "F", "length_ang": 1.991, "bond_order": 0.68, "charge": -0.58, "hydrogen_bonds_accepted": 0, "angle_from_the_leaving_atom": 100}, {"atoms": "Hf6–F9", "group": "F", "length_ang": 1.997, "bond_order": 0.65, "charge": -0.59, "hydrogen_bonds_accepted": 0, "angle_from_the_leaving_atom": 154}, {"atoms": "Hf6–O11", "group": "OH(O)", "length_ang": 2.97, "bond_order": 0.09, "charge": -0.39, "hydrogen_bonds_accepted": 0, "angle_from_the_leaving_atom": 72}, {"atoms": "Hf6–O12", "group": "OH₂", "length_ang": 2.28, "bond_order": 0.35, "charge": -0.72, "hydrogen_bonds_accepted": 0, "angle_from_the_leaving_atom": 86}, {"atoms": "Hf6–O14", "group": "OH₂", "length_ang": 2.311, "bond_order": 0.32, "charge": -0.71, "hydrogen_bonds_accepted": 0, "angle_from_the_leaving_atom": 87}]}, {"point": "intermediate 1", "what": "an intermediate with the bond whole, and a new group other than water on the metal", "molecules": "HfSiH₇O₇F₃ + 2 H₂O", "free_energy_at_25_C_kJ_per_mol": {"PBE0-D3(BJ)": -54.2, "r²SCAN-D4": -67.4, "LC-ωPBE-D3(BJ)": -59.3, "ωB97M-V in C-PCM": -100.8}, "energy_without_thermal_terms_by_ωB97M-V_kJ_per_mol": -134.1, "centre": "Hf6", "centre's_charge": 1.87, "centre's_neighbours": [{"atoms": "Hf6–O5", "group": "O(Si), which leaves", "length_ang": 2.035, "bond_order": 0.69, "charge": -0.98, "hydrogen_bonds_accepted": 0}, {"atoms": "Hf6–F7", "group": "F", "length_ang": 2.002, "bond_order": 0.65, "charge": -0.6, "hydrogen_bonds_accepted": 0, "angle_from_the_leaving_atom": 163}, {"atoms": "Hf6–F8", "group": "F", "length_ang": 1.979, "bond_order": 0.7, "charge": -0.57, "hydrogen_bonds_accepted": 0, "angle_from_the_leaving_atom": 96}, {"atoms": "Hf6–F9", "group": "F", "length_ang": 1.972, "bond_order": 0.72, "charge": -0.56, "hydrogen_bonds_accepted": 0, "angle_from_the_leaving_atom": 96}, {"atoms": "Hf6–O10", "group": "OH(O)", "length_ang": 2.329, "bond_order": 0.31, "charge": -0.38, "hydrogen_bonds_accepted": 0, "angle_from_the_leaving_atom": 86}, {"atoms": "Hf6–O12", "group": "OH₂", "length_ang": 2.249, "bond_order": 0.37, "charge": -0.71, "hydrogen_bonds_accepted": 0, "angle_from_the_leaving_atom": 85}]}, {"point": "saddle 2", "what": "Between the two ends of its descents, H19 moves from O11 to O13 and H22 moves from O13 to O5.", "unstable_mode_per_cm": "302i", "that_mode_mostly_changes": ["O11–H19", "O13–H19"], "free_energy_at_25_C_kJ_per_mol": {"ωB97M-V": -43.9, "PBE0-D3(BJ)": -30.7, "r²SCAN-D4": -57.5, "LC-ωPBE-D3(BJ)": -36.0, "ωB97M-V in C-PCM": -66.8}, "energy_without_thermal_terms_by_ωB97M-V_kJ_per_mol": -112.8, "centre": "Hf6", "centre's_charge": 1.81, "centre's_neighbours": [{"atoms": "Hf6–O5", "group": "O(Si), which leaves", "length_ang": 2.105, "bond_order": 0.57, "charge": -1.0, "hydrogen_bonds_accepted": 1}, {"atoms": "Hf6–F7", "group": "F", "length_ang": 2.024, "bond_order": 0.6, "charge": -0.58, "hydrogen_bonds_accepted": 1, "angle_from_the_leaving_atom": 88}, {"atoms": "Hf6–F8", "group": "F", "length_ang": 2.0, "bond_order": 0.66, "charge": -0.59, "hydrogen_bonds_accepted": 0, "angle_from_the_leaving_atom": 172}, {"atoms": "Hf6–F9", "group": "F", "length_ang": 1.995, "bond_order": 0.67, "charge": -0.58, "hydrogen_bonds_accepted": 0, "angle_from_the_leaving_atom": 94}, {"atoms": "Hf6–O10", "group": "OH(O)", "length_ang": 2.305, "bond_order": 0.28, "charge": -0.38, "hydrogen_bonds_accepted": 0, "angle_from_the_leaving_atom": 87}, {"atoms": "Hf6–O11", "group": "O(O)", "length_ang": 2.209, "bond_order": 0.38, "charge": -0.45, "hydrogen_bonds_accepted": 1, "angle_from_the_leaving_atom": 86}, {"atoms": "Hf6–O14", "group": "OH₂", "length_ang": 2.273, "bond_order": 0.35, "charge": -0.69, "hydrogen_bonds_accepted": 0, "angle_from_the_leaving_atom": 91}], "other_changing_bonds": [{"atoms": "O5–H22", "length_ang": 1.707, "bond_order": 0.11}, {"atoms": "O11–H19", "length_ang": 1.296, "bond_order": 0.35}, {"atoms": "O13–H19", "length_ang": 1.144, "bond_order": 0.48}]}, {"point": "intermediate 2", "what": "an intermediate with the bond whole, and a new group other than water on the metal", "molecules": "HfSiH₇O₇F₃ + 2 H₂O", "free_energy_at_25_C_kJ_per_mol": {"ωB97M-V": -59.4, "PBE0-D3(BJ)": -44.5, "r²SCAN-D4": -66.4, "LC-ωPBE-D3(BJ)": -49.2, "ωB97M-V in C-PCM": -89.3}, "energy_without_thermal_terms_by_ωB97M-V_kJ_per_mol": -132.8, "centre": "Hf6", "centre's_charge": 1.83, "centre's_neighbours": [{"atoms": "Hf6–O5", "group": "OH(Si), which leaves", "length_ang": 2.302, "bond_order": 0.32, "charge": -0.86, "hydrogen_bonds_accepted": 0}, {"atoms": "Hf6–F7", "group": "F", "length_ang": 2.0, "bond_order": 0.65, "charge": -0.59, "hydrogen_bonds_accepted": 0, "angle_from_the_leaving_atom": 87}, {"atoms": "Hf6–F8", "group": "F", "length_ang": 2.038, "bond_order": 0.58, "charge": -0.58, "hydrogen_bonds_accepted": 1, "angle_from_the_leaving_atom": 82}, {"atoms": "Hf6–F9", "group": "F", "length_ang": 1.971, "bond_order": 0.73, "charge": -0.56, "hydrogen_bonds_accepted": 0, "angle_from_the_leaving_atom": 176}, {"atoms": "Hf6–O10", "group": "O(O)", "length_ang": 2.087, "bond_order": 0.57, "charge": -0.53, "hydrogen_bonds_accepted": 0, "angle_from_the_leaving_atom": 85}, {"atoms": "Hf6–O11", "group": "OH(O)", "length_ang": 2.28, "bond_order": 0.3, "charge": -0.4, "hydrogen_bonds_accepted": 0, "angle_from_the_leaving_atom": 87}, {"atoms": "Hf6–O13", "group": "OH₂", "length_ang": 2.265, "bond_order": 0.35, "charge": -0.7, "hydrogen_bonds_accepted": 0, "angle_from_the_leaving_atom": 86}]}, {"point": "saddle 3", "what": "Between the two ends of its descents, Hf6–O5 breaks.", "unstable_mode_per_cm": "88i", "that_mode_mostly_changes": ["O5–Hf6"], "free_energy_at_25_C_kJ_per_mol": {"ωB97M-V": -43.0, "PBE0-D3(BJ)": -20.6, "r²SCAN-D4": -49.5, "LC-ωPBE-D3(BJ)": -27.5, "ωB97M-V in C-PCM": -77.7}, "energy_without_thermal_terms_by_ωB97M-V_kJ_per_mol": -119.5, "centre": "Hf6", "centre's_charge": 1.82, "centre's_neighbours": [{"atoms": "Hf6–O5", "group": "OH(Si), which leaves", "length_ang": 2.854, "bond_order": 0.12, "charge": -0.89, "hydrogen_bonds_accepted": 0}, {"atoms": "Hf6–F7", "group": "F", "length_ang": 1.988, "bond_order": 0.68, "charge": -0.58, "hydrogen_bonds_accepted": 0, "angle_from_the_leaving_atom": 141}, {"atoms": "Hf6–F8", "group": "F", "length_ang": 2.024, "bond_order": 0.59, "charge": -0.59, "hydrogen_bonds_accepted": 1, "angle_from_the_leaving_atom": 70}, {"atoms": "Hf6–F9", "group": "F", "length_ang": 2.012, "bond_order": 0.63, "charge": -0.56, "hydrogen_bonds_accepted": 1, "angle_from_the_leaving_atom": 79}, {"atoms": "Hf6–O10", "group": "OH(O)", "length_ang": 2.327, "bond_order": 0.27, "charge": -0.38, "hydrogen_bonds_accepted": 0, "angle_from_the_leaving_atom": 104}, {"atoms": "Hf6–O11", "group": "O(O)", "length_ang": 2.105, "bond_order": 0.54, "charge": -0.49, "hydrogen_bonds_accepted": 1, "angle_from_the_leaving_atom": 74}, {"atoms": "Hf6–O12", "group": "OH₂", "length_ang": 2.269, "bond_order": 0.37, "charge": -0.67, "hydrogen_bonds_accepted": 0, "angle_from_the_leaving_atom": 142}, {"atoms": "Hf6–O14", "group": "OH₂", "length_ang": 2.284, "bond_order": 0.34, "charge": -0.69, "hydrogen_bonds_accepted": 0, "angle_from_the_leaving_atom": 61}]}, {"point": "the products' complex", "molecules": "HfH₅O₄F₃ + SiH₄O₄ + H₂O", "free_energy_at_25_C_kJ_per_mol": {"ωB97M-V": -64.1, "PBE0-D3(BJ)": -49.6, "r²SCAN-D4": -72.0, "LC-ωPBE-D3(BJ)": -54.3, "ωB97M-V in C-PCM": -98.5}, "energy_without_thermal_terms_by_ωB97M-V_kJ_per_mol": -132.9, "centre": "Hf6", "centre's_charge": 1.83, "centre's_neighbours": [{"atoms": "Hf6–O5", "group": "OH(Si), which leaves", "length_ang": 4.261, "bond_order": 0, "charge": -0.88, "hydrogen_bonds_accepted": 1}, {"atoms": "Hf6–F7", "group": "F", "length_ang": 1.999, "bond_order": 0.66, "charge": -0.57, "hydrogen_bonds_accepted": 1}, {"atoms": "Hf6–F8", "group": "F", "length_ang": 2.004, "bond_order": 0.65, "charge": -0.59, "hydrogen_bonds_accepted": 0}, {"atoms": "Hf6–F9", "group": "F", "length_ang": 1.996, "bond_order": 0.66, "charge": -0.59, "hydrogen_bonds_accepted": 0}, {"atoms": "Hf6–O10", "group": "OH(O)", "length_ang": 2.304, "bond_order": 0.28, "charge": -0.4, "hydrogen_bonds_accepted": 0}, {"atoms": "Hf6–O11", "group": "O(O)", "length_ang": 2.115, "bond_order": 0.52, "charge": -0.5, "hydrogen_bonds_accepted": 1}, {"atoms": "Hf6–O12", "group": "OH₂", "length_ang": 2.263, "bond_order": 0.36, "charge": -0.7, "hydrogen_bonds_accepted": 0}, {"atoms": "Hf6–O14", "group": "OH₂", "length_ang": 2.233, "bond_order": 0.38, "charge": -0.7, "hydrogen_bonds_accepted": 0}]}], "barrier": {"at_25_C_kJ_per_mol": {"ωB97M-V": 35.3, "PBE0-D3(BJ)": 46.9, "r²SCAN-D4": 30.1, "LC-ωPBE-D3(BJ)": 45.8, "ωB97M-V in C-PCM": 51.1}, "range_over_the_methods_kJ_per_mol": 21.0, "that_range_as_percent_of_ωB97M-V's_barrier": 59, "by_ωB97M-V_it_runs": "from the reactants' complex to saddle 3", "its_parts_by_ωB97M-V_kJ_per_mol": {"energy_in_a_vacuum": 0.9, "the_continuum": 29.0, "zero_point_energy": 1.2, "thermal_enthalpy": -2.5, "minus_T_times_entropy": 6.8}, "the_same_rise_by_the_structures'_B3LYP-D4_kJ_per_mol": 67.6}, "rates": [{"celsius": 25, "barrier_by_ωB97M-V_kJ_per_mol": 35.3, "log10_of_the_rate_per_second_with_1_mol_per_L_of_etchant": {"ωB97M-V": 6.6, "PBE0-D3(BJ)": 4.6, "r²SCAN-D4": 7.5, "LC-ωPBE-D3(BJ)": 4.8, "ωB97M-V in C-PCM": 3.8}}, {"celsius": 80, "barrier_by_ωB97M-V_kJ_per_mol": 36.3, "log10_of_the_rate_per_second_with_1_mol_per_L_of_etchant": {"ωB97M-V": 7.5, "PBE0-D3(BJ)": 5.8, "r²SCAN-D4": 8.3, "LC-ωPBE-D3(BJ)": 6.0, "ωB97M-V in C-PCM": 5.2}}], "net_reaction": {"about": "That bond's reaction with the neutral reagent, between separate molecules in the continuum with no explicit water, each at 1 mol/L but for water, which is pure. Against eight measured equilibria, ωB97M-V's net reactions are 28 kJ/mol (109%) too favourable for the four in which HF replaces a borate's OH, and 6 (47%) off on average for the rest.", "smiles": "OO + O[Si](O)(O)[O][Hf]([F])([F])[F] >> O[O][Hf]([F])([F])[F] + O[Si](O)(O)O", "free_energy_at_25_C_kJ_per_mol": {"ωB97M-V": 5.9, "PBE0-D3(BJ)": 8.8, "r²SCAN-D4": -1.6, "LC-ωPBE-D3(BJ)": 11.9, "CCSD(T)": 3.1, "ωB97M-V in C-PCM": 3.2}, "energy_without_thermal_terms_by_ωB97M-V_kJ_per_mol": 12.5}, "other_saddles_or_held_points": {"about": "These are the structures' own B3LYP-D4 energies, with no thermal terms, above the reactants' complex. None is on the paths above.", "list": [{"between": ["intermediate 1", "an intermediate with the bond whole, and a new group other than water on the metal"], "is_a_saddle": true, "energy_kJ_per_mol": 35.8, "changing_bonds_ang": ["O–H 1.16", "O–H 1.27"]}, {"between": ["intermediate 2", "an intermediate with the bond whole, and a new group other than water on the metal"], "is_a_saddle": true, "energy_kJ_per_mol": 54.3, "changing_bonds_ang": ["O–H 1.23", "O–H 1.20"]}, {"between": ["intermediate 1", "an intermediate with the bond whole, and a new group other than water on the metal"], "is_a_saddle": true, "energy_kJ_per_mol": 62.3, "changing_bonds_ang": ["O–H 1.25", "O–H 1.62", "O–H 1.18"]}, {"between": ["the reactants' complex", "the products' complex"], "is_a_saddle": true, "energy_kJ_per_mol": 80.2, "changing_bonds_ang": ["O–Hf 2.79", "Hf–O 2.62"]}, {"between": ["the products' complex", "an intermediate with the bond whole, and a new group other than water on the metal"], "is_a_saddle": true, "energy_kJ_per_mol": 85.0, "changing_bonds_ang": ["O–Hf 2.77"]}]}, "starts_in_the_search": 8301, "doubts": ["Some of these results are doubtful; see the notes after them."], "series": ["MF₃–OSi(OH)₃, in which what changes is the element M", "HfF₃–OSi(OH)₃ with each etchant"], "structures_ang": {"the separate cluster": ["O -1.074 1.749 0.875", "Si 0.309 0.904 0.646", "O 1.384 1.910 -0.067", "O 1.001 0.408 2.047", "O -0.088 -0.357 -0.285", "Hf -0.691 -1.782 -1.468", "F -2.541 -2.209 -1.040", "F -0.577 -1.147 -3.302", "F 0.456 -3.336 -1.223", "H -1.050 2.538 1.436", "H 2.301 1.616 -0.176", "H 0.572 -0.295 2.557"], "the reactants' complex": ["O 0.702 0.743 -2.209", "Si 1.043 1.537 -0.798", "O -0.210 2.526 -0.368", "O 2.326 2.534 -1.003", "O 1.196 0.429 0.334", "Hf 1.308 -1.066 1.705", "F 1.950 0.049 3.213", "F 0.913 -2.646 2.875", "F 3.114 -1.712 1.206", "O -2.957 0.578 -0.377", "O -2.242 1.150 0.731", "O 0.431 -2.380 0.096", "O -1.184 -1.122 -1.571", "O -0.821 -0.543 2.186", "H 0.637 1.251 -3.033", "H -0.421 3.299 -0.915", "H 3.151 2.173 -1.362", "H -2.318 -0.081 -0.763", "H -1.575 1.755 0.305", "H 0.086 -3.256 0.330", "H -0.213 -1.968 -0.554", "H -1.574 -1.648 -2.286", "H -0.549 -0.498 -1.998", "H -1.413 -1.163 2.640", "H -1.383 0.060 1.618"], "saddle 1": ["O 0.582 -0.448 -3.297", "Si 0.864 -0.314 -1.688", "O 1.377 1.243 -1.478", "O 2.028 -1.391 -1.222", "O -0.395 -0.564 -0.746", "Hf -1.921 -0.446 0.586", "F -3.487 -0.607 -0.640", "F -2.277 -2.383 0.880", "F -2.845 0.294 2.194", "O 0.109 2.712 0.346", "O 0.079 1.629 1.303", "O -0.359 -0.923 2.177", "O 1.992 -1.899 1.487", "O -2.277 1.691 -0.216", "H 0.389 -1.321 -3.670", "H 2.057 1.614 -2.060", "H 2.875 -1.410 -1.693", "H 0.664 2.291 -0.370", "H 2.104 -1.747 0.520", "H -0.660 -1.457 2.928", "H 0.540 -1.288 1.909", "H 2.713 -1.404 1.907", "H -0.043 2.108 2.143", "H -2.623 1.737 -1.122", "H -1.483 2.282 -0.179"], "intermediate 1": ["O -0.486 3.540 0.283", "Si 0.053 2.035 -0.080", "O -0.367 1.640 -1.631", "O 1.692 2.114 0.090", "O -0.492 0.866 0.856", "Hf -0.858 -0.817 1.938", "F -1.221 -2.711 2.478", "F 0.614 -0.556 3.234", "F -2.301 -0.056 3.045", "O 0.883 -1.769 0.717", "O 0.672 -2.590 -0.436", "O -2.237 -1.350 0.244", "O 2.941 -0.327 0.195", "O -0.893 -0.990 -1.986", "H -1.423 3.749 0.148", "H -0.141 2.240 -2.358", "H 2.181 2.845 -0.319", "H 1.711 -1.206 0.495", "H 0.160 -1.999 -1.051", "H -2.662 -2.223 0.258", "H -0.684 -0.023 -2.011", "H 2.588 0.591 0.114", "H 3.318 -0.536 -0.674", "H -1.864 -1.220 -0.677", "H -1.182 -1.246 -2.874"], "saddle 2": ["O -2.117 0.865 -1.601", "Si -0.516 1.165 -1.802", "O -0.389 2.753 -2.202", "O 0.114 0.380 -3.101", "O 0.291 0.746 -0.459", "Hf 1.746 -0.659 0.120", "F 1.563 -1.479 -1.721", "F 2.906 -2.172 0.726", "F 3.273 0.405 -0.596", "O 0.003 -2.073 0.647", "O 0.369 -1.204 1.760", "O -2.443 -1.452 -0.108", "O -1.120 0.704 1.766", "O 2.358 0.652 1.872", "H -2.334 0.049 -1.096", "H -0.902 3.394 -1.688", "H 0.675 -0.386 -2.861", "H -0.935 -1.808 0.367", "H -0.497 -0.248 1.886", "H -2.846 -2.190 -0.595", "H -3.018 -1.313 0.663", "H -0.697 1.015 0.907", "H -0.870 1.341 2.459", "H 2.164 0.420 2.795", "H 3.223 1.094 1.863"], "intermediate 2": ["O 0.039 -2.050 -1.558", "Si 1.038 -1.720 -0.326", "O 2.492 -1.146 -0.769", "O 1.155 -3.141 0.463", "O 0.374 -0.536 0.652", "Hf 0.615 1.744 0.850", "F 1.256 1.423 2.717", "F 2.511 1.316 0.238", "F 0.901 3.693 0.922", "O -1.422 1.821 0.405", "O -1.424 1.745 1.871", "O -1.872 -0.920 1.974", "O 0.501 1.776 -1.412", "O -1.250 0.129 -2.594", "H -0.432 -1.300 -1.996", "H 2.710 -0.233 -0.473", "H 1.823 -3.238 1.158", "H -0.469 -0.797 1.135", "H -1.737 0.817 2.055", "H -1.835 -1.414 2.810", "H -2.632 -1.279 1.487", "H -0.187 1.236 -1.888", "H 1.331 1.670 -1.904", "H -2.158 0.211 -2.257", "H -1.327 0.193 -3.560"], "saddle 3": ["O 2.677 0.946 0.284", "Si 2.014 0.685 -1.181", "O 1.214 1.969 -1.808", "O 3.190 0.409 -2.280", "O 0.962 -0.569 -0.983", "Hf -1.061 -0.231 1.002", "F -1.912 -1.185 2.525", "F -0.856 1.465 -0.083", "F -2.128 -1.055 -0.491", "O -0.070 1.176 2.569", "O 0.764 0.126 1.988", "O -2.930 0.972 1.459", "O -0.768 -1.337 -2.831", "O -0.011 -2.250 0.800", "H 2.073 0.747 1.044", "H 0.353 2.102 -1.363", "H 3.890 -0.225 -2.065", "H -0.187 0.893 3.497", "H 0.402 -0.835 -1.770", "H -3.346 0.883 2.332", "H -2.936 1.918 1.235", "H -0.985 -0.659 -3.489", "H -1.470 -1.269 -2.150", "H 0.706 -2.092 0.151", "H 0.414 -2.583 1.608"], "the products' complex": ["O 1.269 -0.387 -2.089", "Si 2.126 0.876 -1.553", "O 1.187 2.191 -1.235", "O 3.254 1.329 -2.634", "O 2.756 0.450 -0.090", "Hf -1.109 -0.350 1.515", "F -3.080 -0.062 1.345", "F -0.990 0.753 3.185", "F -1.302 -1.953 2.689", "O -1.149 -1.940 -0.152", "O -0.878 -0.567 -0.576", "O -0.569 1.728 0.802", "O -3.716 -1.939 -0.715", "O 1.078 -0.793 1.609", "H 0.435 -0.569 -1.563", "H 0.782 2.678 -1.971", "H 3.837 0.668 -3.038", "H -2.104 -2.089 -0.449", "H -4.219 -2.728 -0.456", "H -0.343 2.361 1.502", "H 0.018 1.932 0.030", "H -3.876 -1.289 -0.003", "H 3.331 1.076 0.378", "H 1.746 -0.338 1.030", "H 1.515 -1.036 2.440"]}, "notes_on_the_results": {"doubts": ["The structures' own method gives a barrier 32 kJ/mol higher, so ωB97M-V's own saddle may lie elsewhere."]}, "run_times": ["search by a learned potential (OrbMol-v2) plus a model of solvation (25 atoms): 604 s on 32 vCPUs (Intel Xeon).", "convergence of saddles, with the descents to their ends, by B3LYP-D4 in C-PCM water, in PySCF, 11 runs (25 atoms): 319 to 1,576 s each on 16 vCPUs (AMD EPYC, Intel Xeon).", "relaxation of the lowest candidates by B3LYP-D4 in C-PCM water, in PySCF, 4 runs (25 atoms): 520 to 780 s each on 16 vCPUs (AMD EPYC, Intel Xeon).", "search by a learned potential (OrbMol-v2) plus a model of solvation, 5 runs (12 to 25 atoms): 99 to 1,866 s each on 16 vCPUs (AMD EPYC, Intel Xeon).", "vibrations by B3LYP-D4 in C-PCM water, in PySCF, 7 runs (25 atoms): 558 to 1,053 s each on 32 vCPUs (AMD EPYC, Intel Xeon).", "def2-TZVPD single points in PySCF, in four functionals in SMD water, and in ωB97M-V also in C-PCM and a vacuum, 13 runs (25 atoms): 601 to 852 s each on 8 vCPUs (AMD EPYC, Intel Xeon).", "relaxation of the lowest candidates by B3LYP-D4 in C-PCM water, in PySCF (12 atoms): 825 s on 8 vCPUs (AMD EPYC).", "vibrations by B3LYP-D4 in C-PCM water, in PySCF (12 atoms): 134 s on 16 vCPUs (AMD EPYC).", "relaxation of the lowest candidates by B3LYP-D4 in C-PCM water, in PySCF, 4 runs (4 to 13 atoms): 19 to 130 s each on 4 vCPUs (AMD EPYC).", "vibrations by B3LYP-D4 in C-PCM water, in PySCF, 4 runs (4 to 13 atoms): 13 to 184 s each on 4 vCPUs (AMD EPYC, Intel Xeon).", "search by a learned potential (OrbMol-v2) plus a model of solvation, 3 runs (4 to 9 atoms): 51 to 208 s each on 4 vCPUs (AMD EPYC).", "def2-TZVPD single points in PySCF, in four functionals in SMD water, and in ωB97M-V also in C-PCM and a vacuum, 5 runs (4 to 13 atoms): 22 to 401 s each on 4 vCPUs (AMD EPYC, Intel Xeon)."]}